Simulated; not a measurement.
{"fragment": "HI", "formula": "HI", "covered_by": "P*, 8 in the cell, or 7.9 a nm²", "face": "RhAl(110)", "about": "Part of a network of reactions for the thermal atomic layer deposition of RhAl on itself. The slab was cut from the crystal at rev-vdW-DF2's lattice (a = 2.990 Å), and is 6.4 Å thick, with its lowest 50% of atoms held and Al and Rh outermost. In rev-vdW-DF2 it had the lowest surface energy of 8 endings of 5 low-index faces that aren't polar, each in its smallest cell, at chemical potentials midway between those of the film's equilibria with its two neighbouring solids. In rev-vdW-DF2's tests of this slab with Cl, CO and an adatom, a finer k-mesh than the energies' moved an energy of adsorption by up to 0.04 eV (2.3%), a wider cell (where the site was the same) by 0.009 eV (0.5%), and more held layers by 0.06 eV (3.7%), where the percentages are of those energies' mean size.", "method": "Plane-wave PAW DFT in our DFT code. rev-vdW-DF2 made the structures and vibrations, from starts that learned potentials proposed, and r²SCAN+rVV10, optB88-vdW and RPBE are single points on those structures. optB88-vdW is close kin to rev-vdW-DF2, so their agreement shows little. RPBE has no dispersion, so it binds large fragments too weakly, to the slab and to each other. A star marks what is adsorbed. Energies are electronic, with no zero-point energy unless they say so. PET-MAD ran with D3 dispersion. The slab is Al32Rh32, with its lowest 32 atoms held, in a cell of 1.01 nm² by 22.5 Å, with a dipole correction. Its k-mesh is 2×2 shifted for structures and 3×3 for energies, which are extrapolated from a Gaussian smearing of 0.2 eV. Each energy had a search for lower electronic states. rev-vdW-DF2's also tested for a magnet, and the other methods have spin only where it found one. In a bond or a structure the slab's atoms are marked (s) and the layer's (l), and z is from the slab's highest atom under the layer alone. Atoms count as bonded within 1.22 times the sum of their covalent radii plus 0.1 Å, and hollows of different stacking aren't told apart. The layer serves as the surface. Its atoms stay near their places in the lowest arrangement found in which all touch the slab, and none of the slab's moves by over about 1.8 Å. Each energy is taken against that layer alone. Whatever the equation names is added to the whole layer. Whether such a layer would form, or last at a process's temperature, isn't tested here.", "the_layer_alone_in_rev-vdW-DF2": {"copies_by_their_bonds": {"P to 2 Al and 1 Rh": 4, "P to 1 Al and 1 Rh": 4}, "contacts_of_bonding_length_between_copies": {"P–P": 8}}, "known_errors": ["Against 9 binding energies of H, O and small molecules on Ru, Rh and Ir, derived from measurements, the mean absolute error was 0.33 eV (29% of the mean size) in rev-vdW-DF2, 0.49 (43%) in r²SCAN+rVV10, 0.33 (29%) in optB88-vdW and 0.29 (25%) in RPBE. In rev-vdW-DF2, all of them were too strong. RPBE's error is mostly that of NH₃ and two alkanes, which it binds too weakly or not at all. In rev-vdW-DF2, 7 differences between them of over 0.2 eV (0.61 on average) were 25% off, and 100% had the right sign. So rev-vdW-DF2 missed our pass mark (0.2 eV and 25%, with differences under 50% off and 85% right in sign). Trends between faces are barely tested. No measured case had a halogen, a precursor or a large ligand, or was on Mo or a compound.", "That check is of clean faces. Among spectators only two values were checked, water's binding among O on Ru and CO's barrier to burning among O on Rh (with 0.44 of a layer, against the measured 0.5), and the mean absolute error was 0.18 eV (20% of the mean size) in rev-vdW-DF2, 0.33 (37%) in r²SCAN+rVV10, 0.18 (21%) in optB88-vdW and 0.27 (30%) in RPBE. These are too few for a pass.", "A lower arrangement may exist. A fragment that is no step's reactant has seldom had such a start.", "Of 161 random states and tops on covered faces, a search twice as long from another seed found one lower by over 0.1 eV for 29 (18%), by 1.12 eV at most, and only a higher one for 25. It found one for 1 of the 2 that had none.", "In 14 random cases with no spin in the narrower cells, VASP's r²SCAN+rVV10 gave the saddles' heights over their two ends within 0.008 eV of this program's on average (1.0% of their mean size), and 0.04 eV at worst."], "search": "The learned potential PET-MAD relaxed 32 starts, and then 16 changes to the lowest. Another learned potential relaxed the lowest again, with more starts. DFT relaxed 3 of the proposed structures.", "outcome": "No minimum was found in which it and the layer both stay whole. In rev-vdW-DF2 the lowest of the starts that broke gave H* + I*.", "run_times": ["a search for a fragment's layers with the learned potential PET-MAD (82 atoms): 1,605 s on 16 vCPUs (AMD EPYC).", "anneals by molecular dynamics, and relaxations with a learned potential, and not DFT (72 atoms): 125 s on one shared H100.", "relaxations with a learned potential, and not DFT, 2 runs (72 to 74 atoms): 2 to 3 s each on one shared H100.", "rev-vdW-DF2 relaxation of a slab in our DFT code, 7 runs (72 to 74 atoms): 60 to 341 s each on 16 vCPUs (AMD EPYC, Intel Xeon).", "rev-vdW-DF2 single point on a slab in our DFT code, with a search for lower electronic states, 2 runs (72 atoms): 21 to 224 s each on 16 vCPUs (AMD EPYC).", "a search for a fragment's poses with the learned potential PET-MAD (74 atoms): 168 s on 16 vCPUs (AMD EPYC).", "r²SCAN+rVV10 single point on a slab in our DFT code, with a search for lower electronic states (72 atoms): 107 s on 16 vCPUs (AMD EPYC).", "optB88-vdW single point on a slab in our DFT code, with a search for lower electronic states (72 atoms): 33 s on 16 vCPUs (AMD EPYC).", "RPBE single point on a slab in our DFT code, with a search for lower electronic states (72 atoms): 27 s on 16 vCPUs (AMD EPYC)."]}